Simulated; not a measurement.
{"formula": "Fe4Co", "space_group": "I4/mmm", "property": "relaxed structure and formation energy", "method": {"name": "r²SCAN", "program": "dft", "known_error": "On magnetic metals in our tests, it missed measured formation enthalpies by 0.08 eV per atom and volumes by 2% on average. Its competing phases and elements may have used one too. Put on one zero, their energies agreed within 0.13 meV per atom in nine of ten, but about one magnetic run in fifty ended in another state."}, "notes": ["A learned potential took the relaxation's first steps, and DFT finished it. No distortion of lower symmetry was looked for, except any that an order of spins or orbitals brings, so the crystal may be unstable against one.", "The hull is built from a list of measured and predicted phases of these elements, in the same method. Most of those were relaxed by a learned potential and then loosely by DFT, which in a few left the potential's cell as it was.", "In our tests the cohesive energies of 22 transition metals missed by 0.4 eV per atom on average, and a compound carries its elements' errors in proportion.", "The states at the Fermi level are averaged over about 0.1 eV.", "A label such as Fe1 counts that element's sites, in the structure's order.", "The formation energy is relative to ferromagnetic bcc Fe and ferromagnetic fcc Co (lower in r²SCAN than its usual form).", "Our list of phases has no other structure of this formula, so none was compared.", "r²SCAN puts the magnetic metals Cr, Fe and Co too low in energy beside many of their compounds, so one that has been made can seem unstable, most of all where that element is among its competing phases. In our tests, the formation energies of CoSb, Co₂P, Zr₂Co, HfCo₂, FeGe, FeSi and Cr₃Si lay about 0.1 to 0.2 eV per atom above measured ones, but those of Pt's alloys with Cr or Fe (CrPt₃, FePt, FePt₃ and Fe₃Pt) lay about as far below.", "r²SCAN can give a metal moments that are too large, or that the real one lacks, and can choose the wrong order."], "values": {"formation_energy_eV_per_atom": -0.109, "energy_above_hull_meV_per_atom": 0, "cohesive_energy_eV_per_atom": 4.79, "band_gap_eV": 0.0, "states_at_fermi_level_per_eV_per_atom": 0.41, "unenhanced_sommerfeld_coefficient_mJ_per_K2_per_mol_of_atoms": 0.97, "density_g_per_cm3": 8.12, "volume_Å3_per_atom": 11.54, "magnetic_order": "ferromagnetic", "kind_of_order_is_decided_in_this_method": true, "net_moment_μB_per_formula_unit": 12.42, "dimensions_of_bonding": 3, "is_polar": false, "nearest_neighbours_Å": {"Fe–Co": 2.45, "Fe–Fe": 2.46}, "neighbours": {"Fe1": "13 Fe (8 at 2.46 to 2.49 and 5 at 2.84 to 2.90 Å) and 1 Co at 2.88 Å", "Fe2": "4 Co at 2.45 Å and 10 Fe (4 at 2.49 and 6 at 2.81 to 2.90 Å)", "Co": "10 Fe (8 at 2.45 and 2 at 2.88 Å) and 4 Co at 2.84 Å"}, "lowest_mixture_of_other_formulas": [{"formula": "Fe5Co2", "space_group": "R-3m", "share_of_atoms": 0.509, "formation_energy_eV_per_atom": -0.146, "structure_is_from": "Alexandria"}, {"formula": "Fe8Co", "space_group": "I4/mmm", "share_of_atoms": 0.491, "formation_energy_eV_per_atom": -0.058, "structure_is_from": "Alexandria"}], "energy_above_that_mixture_meV_per_atom": -6}, "structure": {"cell": {"a": 2.835, "c": 14.357}, "sites": [["Fe", "4e", 0, 0, 0.2003], ["Fe", "4e", 0, 0, 0.4022], ["Co", "2a", 0, 0, 0]], "relaxed_in": "r²SCAN", "before_relaxation": {"source": "a calculated one from the Alexandria database", "space_group": "I4/mmm", "cell": {"a": 2.846, "c": 14.307}, "sites": [["Fe", "4e", 0, 0, 0.2005], ["Fe", "4e", 0, 0, 0.4011], ["Co", "2a", 0, 0, 0]]}}, "notes_on_the_results": {"notes": ["The relaxed crystal is itself among the listed phases, one from Alexandria."]}, "run_times": {"relaxation_and_ground_state": ["The learned potential PET-OMat, first guess at the structure, which DFT may not use (5 atoms): 8 s on 4 vCPUs (Intel Xeon).", "r²SCAN single point, 16 runs: from 5 s (5 atoms, 144 k-points, spin-polarised) to 36 s (10 atoms, 784 k-points, spin-polarised) on 4 vCPUs (AMD EPYC), summing to 4.2 min.", "r²SCAN single point, 5 runs (spin-polarised, light settings): from 5 s (10 atoms, 400 k-points) to 19 s (20 atoms, 288 k-points) on 16 vCPUs (AMD EPYC), summing to 52 s.", "r²SCAN relaxation (5 atoms, 675 k-points, spin-polarised, 5 steps): 13 s on 4 vCPUs (AMD EPYC).", "r²SCAN relaxation, 3 runs (10 atoms, spin-polarised): from 11 s (324 k-points, 7 steps) to 20 s (405 k-points, 8 steps) on 16 vCPUs (AMD EPYC), summing to 43 s.", "r²SCAN single point, 3 runs (spin-polarised, light settings): from 75 s (10 atoms, 392 k-points) to 1.8 min (5 atoms, 800 k-points) on 4 vCPUs (AMD EPYC), summing to 4.5 min.", "r²SCAN single point, 2 runs (10 atoms, 392 k-points, spin-polarised, light settings): 1.7 to 3.1 min each on 16 vCPUs.", "r²SCAN single point, with its SCF unconverged, 2 runs (10 atoms, 392 k-points, spin-polarised, light settings): 3.8 to 4.4 min each on 4 vCPUs (AMD EPYC).", "r²SCAN single point with band energies (5 atoms, 1,600 k-points, bands at 312 k-points, spin-polarised): 13 s on 16 vCPUs (AMD EPYC).", "Together these used 2.9 vCPU-hours."]}}